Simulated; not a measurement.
{"material": "amorphous Ge₁₅P₁₅Se₃₅Te₃₅", "nominal_atomic_percent": {"Ge": 15.0, "P": 15.0, "Se": 35.0, "Te": 35.0}, "how_its_cells_were_made": "A learned potential (a NEP) cooled 6 melts of about 100 atoms (starting temperature 1200 K) at 0.7 K/ps, under 0.3 GPa, and another, PET-MAD, annealed them. VASP, in r²SCAN+rVV10 without spin, then relaxed each glass's atoms and volume at 0 K. The melts were cooled under a load, which was chosen to bring six trial glasses near their measured densities. So fast a quench leaves more disorder than a real glass has, and the composition may really crystallise or unmix.", "cell": "Number 5 of 6. One cell's values scatter about the glass's.", "atoms_in_the_cell": {"Ge": 15, "P": 14, "Se": 34, "Te": 34}, "structure": {"method": "A learned potential's quench, last relaxed in r²SCAN+rVV10 by our DFT code.", "cubic_cell_side_angstrom": 14.599, "positions_angstrom": {"Ge": [[8.31, 11.51, 9.59], [6.17, 10.5, 12.48], [0.31, 13.55, 0.74], [8.05, 7.46, 13.57], [8.24, 6.44, 6.62], [3.91, 2.0, 10.51], [3.05, 10.84, 7.45], [9.82, 3.14, 1.35], [9.54, 13.34, 6.43], [3.22, 0.75, 13.75], [8.5, 5.09, 3.89], [3.57, 2.68, 6.86], [8.02, 1.02, 13.79], [13.58, 4.12, 7.96], [4.1, 13.95, 5.58]], "P": [[13.05, 13.27, 7.44], [8.45, 1.82, 2.82], [11.52, 14.41, 0.32], [11.58, 1.35, 7.5], [2.85, 12.19, 13.27], [14.41, 11.55, 7.8], [13.58, 10.67, 11.07], [10.91, 2.92, 9.12], [11.83, 10.92, 9.65], [5.54, 2.83, 12.06], [1.03, 12.84, 9.11], [12.27, 13.12, 9.55], [14.16, 12.82, 10.77], [5.75, 1.99, 7.45]], "Se": [[10.3, 5.22, 2.35], [11.49, 5.08, 8.71], [7.5, 7.16, 4.44], [13.29, 14.03, 13.54], [12.87, 2.68, 6.19], [1.28, 11.68, 6.04], [3.65, 4.52, 5.31], [12.84, 10.8, 13.22], [6.89, 8.38, 11.68], [6.3, 12.1, 10.74], [4.94, 12.22, 7.03], [9.51, 4.56, 5.96], [6.12, 0.66, 5.67], [4.55, 13.42, 14.19], [7.77, 11.38, 14.0], [9.94, 1.08, 5.95], [6.9, 3.47, 3.17], [8.65, 13.67, 8.62], [13.81, 13.62, 2.78], [4.39, 2.8, 14.01], [2.32, 0.6, 11.56], [2.29, 0.77, 6.24], [7.35, 0.4, 1.45], [4.99, 0.49, 9.02], [10.03, 10.85, 11.1], [11.49, 11.99, 6.35], [3.61, 13.2, 3.38], [1.57, 0.99, 0.79], [1.56, 11.53, 0.49], [12.01, 2.24, 10.9], [8.74, 2.69, 9.73], [6.57, 0.78, 11.92], [3.9, 10.15, 13.12], [2.45, 11.15, 9.76]], "Te": [[0.03, 4.25, 13.36], [8.36, 9.35, 0.79], [1.41, 7.96, 11.24], [2.5, 9.24, 3.76], [0.56, 5.94, 7.05], [2.27, 5.64, 12.63], [5.32, 8.34, 1.24], [9.91, 12.65, 2.57], [8.44, 3.54, 13.8], [2.98, 3.38, 3.15], [2.59, 7.65, 1.48], [14.51, 2.66, 9.94], [10.19, 6.07, 12.77], [3.35, 8.27, 7.11], [12.27, 7.36, 11.5], [12.15, 2.22, 0.78], [13.99, 7.9, 3.64], [6.22, 5.72, 8.07], [13.95, 10.89, 3.11], [8.02, 5.14, 10.05], [11.39, 10.4, 2.12], [13.51, 8.35, 13.72], [8.1, 12.18, 4.61], [12.0, 8.17, 5.54], [3.82, 7.94, 9.83], [7.61, 9.87, 7.71], [13.56, 8.01, 7.85], [2.71, 3.86, 9.08], [0.26, 3.55, 3.16], [14.1, 5.44, 1.26], [10.02, 14.3, 12.88], [9.71, 8.11, 8.02], [6.56, 5.92, 0.51], [4.74, 10.91, 3.27]]}}, "density": {"method": "The volume that VASP's r²SCAN+rVV10 gave after the learned potential's quench.", "known_error": "It was about 4% under the measured density in 32 chalcogenide glasses and films.", "g_per_cm3": 4.56}, "thermal_conductivity": {"method": "Calculated by the harmonic theory of Allen and Feldman, in r²SCAN+rVV10 without spin, by our plane-wave PAW DFT code. That relaxed the cell's atoms again at its volume, to 0.003 eV/Å, and found its force constants by perturbation theory, at 300 eV and Γ. They were interpolated to 4×4×4 wavevectors, with the long-ranged forces of the Born charges. A mode's diffusivity sums its couplings to the others by the heat flux, and we gave that sum's delta function a Gaussian's standard deviation of 0.38 meV, which is four spacings of the lower half of the modes. The modes have Bose–Einstein statistics, and the structure is frozen at every temperature. Anharmonicity, the long free paths of sound waves, any electrons' heat and a film's interfaces are left out.", "known_error": "It usually reads low, and it failed its check on changes. For about 35 chalcogenide glasses and films at room temperature, it gave a median of about 0.75 of the measured value, and 0.6 to 1.15 for eight in ten. Most bulk selenides read about 0.7, as did Ge₂Sb₂Te₅, the best-measured film, while one laboratory's films and two Te-rich glasses mostly read high. It followed the changes among bulk Ge–Ga–Se glasses, but among like tellurides it did worse than assuming none. Other temperatures are unchecked, and many such glasses soften or crystallise below 600 K.", "at_300_k_w_per_m_k": 0.124, "along_x_y_and_z_at_300_k_w_per_m_k": [0.137, 0.114, 0.122], "by_temperature_w_per_m_k": {"100 K": 0.116, "150 K": 0.121, "200 K": 0.123, "250 K": 0.124, "300 K": 0.124, "400 K": 0.125, "500 K": 0.125, "600 K": 0.125}}, "dielectric_response": {"method": "Perturbation theory in r²SCAN+rVV10 by our DFT code, on one shifted k-point, with the ions' part from the harmonic modes at Γ. One soft mode can dominate that part in a cell.", "known_error": "These weren't checked against measurements, and defect levels in a quenched cell's gap can inflate them. In 99 chalcogenide cells the electronic constant was a median 6% above that of a method in VASP, and the static one 9%. In this cell, the program warned that the k-points may be too few for this response.", "electronic_dielectric_constant": 9.76, "static_dielectric_constant": 13.3, "mean_born_charges_e": {"Ge": 2.39, "P": 0.46, "Se": -1.12, "Te": -0.12}}, "run_times": ["r²SCAN+rVV10 relaxation, perturbation theory with a field and Allen–Feldman sums in our DFT code (97 atoms): 1,123 s on 16 vCPUs (AMD EPYC)."]}